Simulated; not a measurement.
{"material": "amorphous SiO₂/largely crystalline HfO₂ with an oxide layer of 75% C and 25% Dy", "family": "dipole layers between amorphous silica and largely crystalline hafnia", "design": {"dopant": "Dy", "codopant": "C", "share": 75}, "added_cations_1e14_per_cm2": {"C": 5.44, "Dy": 1.81}, "method": "Learned potentials made this structure. NEP89 quenched the two films, and PET-MAD relaxed them, and then, with every mass set to 25 u, melted the middle of the stack at 5000 K, held it at 3200 K for 4.5 ps, cooled it to 1400 K in 9 ps and then to 100 K, and relaxed it. r²SCAN in our DFT code at 500 eV (PAW, Γ point, dipole correction) then relaxed it for up to 12 steps, towards 0.12 eV/Å. Atoms tagged 0 stayed where the potentials put them, and those tagged 2 moved as one body. The undoped stacks' and crystalline oxides' values were calculated beforehand in our DFT code, with the same PAW files. A threshold shift is the vacuum step of a blank, which is the same stack with a layer of HfO₂, less this stack's. The learned potential is poor for open 4f shells, so it melted Y in place of Dy, and only the DFT relaxation tells the two apart. There Dy is trivalent, with its 4f electrons held in the core, so their levels are left out of the gap. In trials with C alone, no chain of bonds joined the silica to the hafnia in 12 of 16 cells. The shift of such a cell is that of two separate faces with the oxide between them, and not of a bonded gate stack. About half of the carbon was free CO₂.", "check_against_measurements": "This method missed its check: for six elements, differences between mean shifts were 0.32 V off, where 0.25 was allowed and predicting no change gives 0.44. That supports a large change's direction, and not its size. The other quantities are unchecked. No measured shift was compared for C. Measured with Dy alone, in other stacks: about −0.25 V from a 1 nm cap, of which an unknown share reached the interface (Van Elshocht et al., Journal of Vacuum Science and Technology B 27, 209, 2009).", "limits": "There is no silicon channel, gate metal or fixed charge, and the layer was put at the interface by hand. The potentials have no explicit long-range electrostatics. PET-MAD's energies favour large dipoles more than r²SCAN's do, so it probably exaggerates differences between layers. The slab's free faces can set its gap. The melt's height is fixed by an assumed volume for each oxide, which the added thickness mostly repeats.", "note": "This is one small glass. Its step scatters from glass to glass by 0.6 to 1.2 V, depending on the layer, so only the mean of many is a prediction. A state's shares are as our DFT code divides it among the atoms, and another division would give other shares.", "caution": "Some of these results are doubtful; see the notes after them.", "zero_of_the_shifts": "The blank only adds HfO₂ to HfO₂, which should shift nothing, yet its vacuum step lies 0.26 ± 0.05 V from that of the stack with no layer, for an unknown cause. So the zero of these shifts is unsure by about that much, and those from the blank were mostly more negative than the measured ones.", "r2SCAN": {"vacuum_step_hafnia_less_silica_eV": -3.354, "slab_gap_eV": 1.887, "highest_filled_state_shares": {"O": 0.93, "Si": 0.07, "Hf": 0.0, "C": 0.0, "Dy": 0.0}, "lowest_empty_state_shares": {"O": 0.38, "Si": 0.0, "Hf": 0.62, "C": 0.0, "Dy": 0.0}, "threshold_shift_V": 1.966, "largest_force_left_eV_per_angstrom": 0.64, "dopants": {"C": {"effective_coordination_number": 2.47, "oxygen_bond_angstrom": 1.218, "share_of_its_oxygens_on_Si": 0.2, "share_of_its_oxygens_on_Hf": 0.33}, "Dy": {"effective_coordination_number": 5.74, "oxygen_bond_angstrom": 2.277, "share_of_its_oxygens_on_Si": 0.54, "share_of_its_oxygens_on_Hf": 0.38}}, "Si_O_Si_bridges": 43, "oxygens_on_one_Si": 11, "O_O_bonds": 0}, "structure_from_the_learned_potentials": {"cell_angstrom": [10.5, 10.5, 30.0], "elements": "O O O Si O O Si Si O O O O O O Si O O Si Si O O O Si O O Si Si Si Si O O O Si Si O O O O O O O O O Si O Si O O O O O O Si Si Si O Si O Si O Si O O Si O Si Si O O O O O O O Hf O O O Hf O O O Hf O O O O Hf Hf Hf O Hf Hf Hf O Hf Hf O Hf O Hf Hf O O O Hf Hf O O O O O Hf O O O Hf O O O Hf Hf O Hf O Hf Hf O O O O O O O O O Hf O O O O O O O C O C C C O O O O O O O Dy O O O O C Dy C O O O", "tags": "00101011101100111000011000001111010101111000110011001100011111110000110021212221121112122211212111211121221221111212221222212111111222112222121211111111111111111111111", "positions_angstrom": [[1.993, 1.491, 8.864], [4.124, 2.274, 7.467], [6.201, 5.214, 13.107], [9.264, 4.665, 5.942], [8.263, 10.376, 10.553], [5.684, 2.677, 5.435], [4.693, 10.268, 9.527], [4.92, 4.398, 12.579], [9.431, 10.167, 14.217], [8.797, 4.752, 7.497], [1.129, 8.77, 14.526], [2.072, 6.089, 9.866], [2.145, 7.383, 7.927], [10.11, 0.345, 8.619], [8.694, 6.107, 10.32], [1.112, 9.835, 12.19], [3.657, 3.384, 9.713], [0.971, 0.713, 7.856], [4.201, 2.12, 5.861], [4.209, 0.537, 5.499], [8.827, 8.846, 5.952], [5.514, 3.234, 11.538], [8.575, 0.468, 9.089], [0.707, 1.694, 6.573], [6.186, 9.282, 5.932], [2.077, 8.446, 6.694], [9.853, 7.606, 6.262], [4.667, 9.713, 6.32], [5.213, 2.999, 9.911], [8.478, 6.049, 11.953], [6.213, 3.923, 9.091], [8.404, 2.1, 9.488], [0.854, 7.152, 8.891], [7.931, 0.396, 14.753], [7.365, 2.613, 7.566], [10.204, 6.474, 10.012], [4.688, 10.034, 7.908], [3.269, 10.072, 10.341], [7.749, 6.983, 14.275], [1.061, 8.612, 9.818], [4.748, 6.829, 10.077], [10.065, 7.369, 7.888], [2.804, 2.816, 5.288], [7.881, 3.848, 8.484], [5.364, 1.308, 9.891], [4.051, 3.102, 15.376], [1.689, 9.894, 7.299], [1.978, 3.761, 7.565], [10.226, 7.609, 15.798], [7.438, 7.071, 9.787], [3.549, 8.567, 6.019], [7.71, 10.076, 7.955], [7.218, 6.474, 12.859], [3.301, 6.467, 10.796], [2.926, 2.761, 8.434], [8.186, 3.61, 5.269], [1.425, 3.113, 6.18], [5.762, 9.23, 10.137], [0.471, 10.022, 13.658], [5.087, 2.0, 15.938], [6.085, 7.676, 10.471], [2.555, 2.314, 15.19], [7.059, 9.594, 15.363], [2.064, 9.08, 10.957], [9.304, 6.249, 5.526], [7.235, 2.443, 5.944], [7.643, 9.903, 6.345], [7.726, 0.898, 5.653], [7.257, 1.01, 13.471], [3.767, 5.288, 11.891], [0.268, 4.088, 5.609], [0.856, 7.983, 5.71], [8.397, 4.774, 24.678], [7.219, 7.883, 19.897], [1.852, 3.021, 24.302], [4.528, 5.306, 20.692], [8.394, 1.274, 24.674], [0.381, 10.022, 22.917], [9.767, 8.271, 23.203], [2.97, 0.262, 17.825], [5.076, 3.039, 18.635], [0.379, 3.023, 22.915], [3.759, 1.556, 19.166], [0.492, 9.737, 18.946], [7.931, 1.414, 16.014], [3.104, 10.029, 22.719], [10.005, 1.344, 21.097], [1.853, 10.022, 24.304], [1.853, 6.52, 24.298], [7.104, 6.521, 24.306], [7.256, 6.565, 17.033], [1.357, 3.243, 20.852], [4.519, 8.274, 23.201], [5.723, 9.609, 19.857], [3.147, 8.274, 24.67], [0.966, 10.148, 20.817], [6.353, 6.269, 20.698], [7.527, 10.47, 19.988], [7.1, 3.021, 24.303], [8.146, 2.542, 18.709], [3.903, 4.681, 18.389], [2.462, 8.836, 18.349], [0.704, 1.273, 24.73], [2.3, 8.613, 20.355], [3.148, 4.771, 24.669], [9.767, 1.272, 23.203], [8.455, 2.942, 20.556], [5.956, 8.275, 24.731], [5.629, 3.021, 22.913], [5.726, 0.614, 18.156], [10.026, 4.062, 20.698], [7.307, 4.593, 20.732], [6.742, 2.286, 17.408], [3.106, 6.523, 22.715], [4.523, 8.835, 18.304], [5.632, 6.523, 22.916], [4.514, 1.271, 23.203], [0.706, 4.774, 24.728], [8.63, 8.884, 17.599], [8.355, 10.022, 22.72], [7.102, 10.022, 24.303], [9.765, 4.772, 23.203], [8.398, 8.272, 24.676], [8.171, 7.984, 15.922], [0.706, 8.269, 24.729], [2.969, 6.677, 20.664], [8.828, 9.132, 19.51], [4.715, 0.671, 20.681], [3.776, 4.286, 16.448], [2.564, 3.356, 19.132], [1.854, 5.099, 21.026], [8.354, 6.522, 22.72], [0.382, 6.521, 22.909], [5.955, 4.772, 24.728], [2.941, 6.545, 18.644], [9.994, 8.6, 21.1], [4.518, 4.772, 23.199], [5.953, 1.271, 24.729], [3.1, 3.017, 22.716], [3.146, 1.273, 24.679], [4.813, 8.004, 21.046], [8.351, 3.025, 22.719], [4.648, 8.007, 15.289], [5.634, 10.023, 22.91], [0.086, 2.97, 11.78], [3.163, 6.42, 14.501], [2.353, 1.098, 14.786], [6.667, 5.524, 17.454], [3.898, 7.212, 14.877], [6.328, 7.6, 12.092], [2.866, 7.836, 11.654], [1.153, 0.926, 14.288], [4.344, 3.616, 13.885], [5.852, 5.687, 18.477], [0.598, 6.099, 13.352], [1.739, 8.165, 16.538], [4.868, 10.218, 16.406], [6.821, 4.399, 16.914], [1.109, 3.341, 11.42], [0.254, 4.325, 14.803], [8.424, 4.57, 9.872], [0.828, 8.181, 15.654], [7.439, 1.567, 11.449], [0.426, 5.216, 14.077], [9.567, 2.583, 12.202], [3.183, 0.178, 14.871], [2.124, 1.302, 20.501]]}, "structure_after_r2SCAN": {"cell_angstrom": [10.5, 10.5, 30.0], "elements": "O O O Si O O Si Si O O O O O O Si O O Si Si O O O Si O O Si Si Si Si O O O Si Si O O O O O O O O O Si O Si O O O O O O Si Si Si O Si O Si O Si O O Si O Si Si O O O O O O O Hf O O O Hf O O O Hf O O O O Hf Hf Hf O Hf Hf Hf O Hf Hf O Hf O Hf Hf O O O Hf Hf O O O O O Hf O O O Hf O O O Hf Hf O Hf O Hf Hf O O O O O O O O O Hf O O O O O O O C O C C C O O O O O O O Dy O O O O C Dy C O O O", "tags": "00101011101100111000011000001111010101111000110011001100011111110000110021212221121112122211212111211121221221111212221222212111111222112222121211111111111111111111111", "positions_angstrom": [[1.993, 1.491, 8.864], [4.124, 2.274, 7.467], [6.333, 5.204, 13.082], [9.264, 4.665, 5.942], [8.349, 10.186, 10.54], [5.684, 2.677, 5.435], [4.748, 10.257, 9.496], [5.096, 4.373, 12.467], [9.918, 9.983, 14.202], [8.797, 4.752, 7.497], [1.758, 8.859, 14.612], [2.19, 6.057, 9.849], [2.145, 7.383, 7.927], [10.11, 0.345, 8.619], [8.765, 6.065, 10.277], [1.426, 9.83, 12.19], [3.706, 3.346, 9.71], [0.971, 0.713, 7.856], [4.201, 2.12, 5.861], [4.209, 0.537, 5.499], [8.827, 8.846, 5.952], [5.681, 3.22, 11.437], [8.589, 0.389, 9.109], [0.707, 1.694, 6.573], [6.186, 9.282, 5.932], [2.077, 8.446, 6.694], [9.853, 7.606, 6.262], [4.667, 9.713, 6.32], [5.28, 2.99, 9.834], [8.599, 6.046, 11.92], [6.216, 3.983, 9.015], [8.288, 1.969, 9.577], [0.854, 7.152, 8.891], [8.447, 0.216, 14.669], [7.365, 2.613, 7.566], [10.284, 6.366, 9.964], [4.688, 10.034, 7.908], [3.336, 10.068, 10.286], [7.908, 6.955, 14.249], [1.102, 8.558, 9.877], [4.89, 6.805, 10.014], [10.065, 7.369, 7.888], [2.804, 2.816, 5.288], [7.881, 3.848, 8.484], [5.399, 1.286, 9.859], [4.536, 3.064, 15.251], [1.689, 9.894, 7.299], [1.978, 3.761, 7.565], [10.887, 7.299, 15.371], [7.541, 7.069, 9.765], [3.549, 8.567, 6.019], [7.71, 10.076, 7.955], [7.343, 6.463, 12.828], [3.44, 6.436, 10.725], [2.926, 2.761, 8.434], [8.186, 3.61, 5.269], [1.425, 3.113, 6.18], [5.823, 9.242, 10.159], [0.975, 9.998, 13.694], [5.676, 2.029, 15.752], [6.19, 7.677, 10.445], [3.026, 2.269, 15.316], [7.672, 9.466, 15.455], [2.212, 9.031, 10.911], [9.304, 6.249, 5.526], [7.235, 2.443, 5.944], [7.643, 9.903, 6.345], [7.726, 0.898, 5.653], [7.511, 0.629, 13.474], [3.93, 5.26, 11.818], [0.268, 4.088, 5.609], [0.856, 7.983, 5.71], [9.371, 4.749, 24.351], [8.113, 7.875, 19.556], [2.826, 2.996, 23.975], [5.432, 5.284, 20.405], [9.368, 1.25, 24.347], [1.355, 9.998, 22.59], [10.741, 8.247, 22.876], [3.762, 0.194, 17.548], [5.912, 3.03, 18.433], [1.353, 2.999, 22.588], [4.618, 1.492, 18.861], [1.357, 9.738, 18.635], [8.592, 1.375, 15.778], [4.078, 10.004, 22.392], [10.924, 1.345, 20.763], [2.827, 9.998, 23.978], [2.827, 6.496, 23.971], [8.078, 6.497, 23.979], [8.399, 6.344, 16.951], [2.27, 3.221, 20.52], [5.493, 8.249, 22.874], [6.608, 9.583, 19.441], [4.121, 8.249, 24.344], [1.852, 10.144, 20.479], [7.246, 6.258, 20.338], [8.423, 10.448, 19.525], [8.074, 2.997, 23.976], [8.924, 2.615, 18.399], [4.735, 4.656, 18.162], [3.292, 8.756, 18.02], [1.678, 1.248, 24.404], [3.189, 8.606, 20.027], [4.121, 4.747, 24.342], [10.741, 1.248, 22.876], [9.366, 2.962, 20.233], [6.93, 8.251, 24.404], [6.603, 2.996, 22.586], [6.459, 0.605, 17.846], [10.941, 4.069, 20.38], [8.223, 4.599, 20.454], [7.48, 2.293, 17.153], [4.08, 6.499, 22.388], [5.359, 8.787, 17.93], [6.606, 6.499, 22.589], [5.488, 1.247, 22.876], [1.68, 4.75, 24.401], [9.64, 8.756, 17.26], [9.329, 9.998, 22.393], [8.076, 9.998, 23.976], [10.739, 4.748, 22.876], [9.371, 8.248, 24.349], [8.906, 7.845, 15.688], [1.68, 8.245, 24.402], [3.879, 6.685, 20.371], [9.744, 9.086, 19.156], [5.628, 0.611, 20.358], [4.443, 4.318, 16.261], [3.401, 3.285, 18.803], [2.795, 5.066, 20.712], [9.328, 6.498, 22.393], [1.356, 6.497, 22.582], [6.929, 4.747, 24.401], [3.829, 6.532, 18.374], [10.909, 8.576, 20.776], [5.492, 4.747, 22.872], [6.927, 1.247, 24.402], [4.074, 2.993, 22.389], [4.12, 1.249, 24.352], [5.724, 7.97, 20.708], [9.325, 3.001, 22.392], [4.944, 8.131, 14.946], [6.607, 9.999, 22.583], [-0.412, 2.98, 11.513], [3.544, 6.402, 14.302], [2.842, 1.114, 14.751], [7.561, 5.436, 17.207], [4.24, 7.264, 14.594], [6.441, 7.592, 12.074], [3.073, 7.819, 11.586], [1.607, 0.916, 14.343], [4.552, 3.486, 13.716], [6.71, 5.674, 18.187], [0.88, 6.518, 12.726], [2.22, 7.854, 16.486], [5.554, 10.25, 16.029], [7.52, 4.356, 16.57], [0.501, 3.355, 10.916], [0.457, 4.499, 13.786], [8.445, 4.522, 9.878], [1.418, 7.993, 15.523], [7.306, 1.244, 11.435], [0.663, 5.505, 13.24], [9.208, 2.581, 12.189], [3.738, 0.266, 14.617], [3.05, 1.272, 20.256]]}, "notes_on_the_results": {"known_limit": "Where our DFT code holds a lanthanide's 4f shell in the core, it uses pslibrary's PAW files with an added f projector. That projector was set by agreement with VASP, so a repeat in VASP isn't wholly independent. "}, "run_times": ["melt and quench of 2 cells with the learned potential PET-MAD, 64 runs (167 atoms): 2,157 to 5,094 s each on 4 vCPUs (AMD EPYC, Intel Xeon).", "r²SCAN relaxation in our DFT code, 122 runs (167 atoms): 182 to 1,385 s each on 16 vCPUs (AMD EPYC, Intel Xeon).", "HSE06 single point in our DFT code, 4 runs (167 atoms): 470 to 719 s each on 16 vCPUs (AMD EPYC).", "r²SCAN relaxation in our DFT code (167 atoms): 643 s on 16 vCPUs (AMD EPYC)."]}